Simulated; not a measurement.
{"formula": "C20H20CoN6O10", "space_group": "P-1", "property": "band gap", "method": {"name": "HSE06, without phonons or spin–orbit coupling", "program": "dft", "known_error": "In our tests on 44 magnetic insulators of 3d metals, HSE06 missed the measured gap, mostly an edge of absorption, by 0.7 eV on average, and was usually too wide."}, "notes": ["Coordinates of k are in the reciprocal axes of the conventional cell.", "The remaining notes are on the crystal's structure and ground state.", "r²SCAN+rVV10 can choose the wrong magnetic order, or give one to a crystal that really has none."], "caution": "The crystal's structure or ground state is in some doubt; see the notes after the results.", "values": {"band_gap_eV": 2.48, "gap_type": "direct", "valence_top_at": "zone-boundary point k = (0.5, 0.5, 0.5)", "conduction_bottom_at": "zone-boundary point k = (0.5, 0.5, 0.5)", "least_direct_gap_eV": 2.48}, "structure": {"cell": {"a": 5.573, "b": 7.725, "c": 12.499, "alpha": 78.4, "beta": 89.89, "gamma": 88.98}, "sites": [["Co", "1a", 0, 0, 0], ["C", "2i", 0.0594, 0.6195, 0.1254], ["C", "2i", 0.1756, 0.9978, 0.2297], ["C", "2i", 0.2167, 0.894, 0.43], ["C", "2i", 0.2853, 0.5083, 0.8882], ["C", "2i", 0.2986, 0.3365, 0.9426], ["C", "2i", 0.312, 0.8958, 0.3265], ["C", "2i", 0.3344, 0.8085, 0.5236], ["C", "2i", 0.3527, 0.2838, 0.591], ["C", "2i", 0.4491, 0.2769, 0.4891], ["C", "2i", 0.4743, 0.1967, 0.6836], ["O", "2i", 0.0055, 0.9137, 0.7508], ["O", "2i", 0.133, 0.4457, 0.4029], ["O", "2i", 0.248, 0.9864, 0.135], ["O", "2i", 0.2894, 0.9121, 0.9157], ["O", "2i", 0.389, 0.3372, 0.3024], ["N", "2i", 0.0579, 0.5333, 0.846], ["N", "2i", 0.0816, 0.2578, 0.9339], ["N", "2i", 0.3148, 0.3597, 0.3914], ["H", "2i", 0.0099, 0.3509, 0.1979], ["H", "2i", 0.0473, 0.9623, 0.434], ["H", "2i", 0.2422, 0.6368, 0.1484], ["H", "2i", 0.1856, 0.3549, 0.5965], ["H", "2i", 0.2058, 0.9051, 0.8465], ["H", "2i", 0.2637, 0.8093, 0.6043], ["H", "2i", 0.4132, 0.6126, 0.8763], ["H", "2i", 0.4475, 0.2648, 0.9866], ["H", "2i", 0.4416, 0.9725, 0.897], ["H", "2i", 0.402, 0.2012, 0.7635]], "relaxed_in": "r²SCAN+rVV10", "starting_structure": "a measured one from the Crystallography Open Database"}, "ground_state": {"method": "r²SCAN+rVV10", "program": "dft", "energy_above_hull_meV_per_atom": 295, "band_gap_eV": 0.75, "magnetic_order": "ferromagnetic", "kind_of_order_is_decided_in_this_method": false}, "notes_on_the_results": {"notes": ["Both edges belong to the minority spin.", "The valence bands are as high at the zone-boundary point k = (0.5, 0.5, 0), to within 0.01 eV.", "The conduction bands are as low at a point near k = (0.42, 0.32, −0.34), to within 0.01 eV.", "The remaining notes are on the crystal's structure and ground state.", "Its volume ends 6% smaller than in the measured structure from which it began. The calculation leaves out thermal and zero-point expansion.", "The magnetic order is undecided, since the lowest states are too close to rank with confidence."]}, "run_times": {"this_property": ["HSE06 single point with band energies (57 atoms, 18 k-points, bands at 8 k-points, spin-polarised): 2.8 min on 32 vCPUs (Intel Xeon)."]}}